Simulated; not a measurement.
{"formula": "ZrAl2", "space_group": "P6_3/mmc", "property": "relaxed structure and ground state", "method": {"name": "revPBE", "program": "dft", "in_general": "The crystal is relaxed with density functional theory in a plane-wave PAW code, using revPBE, a GGA functional, with spin. DFT starts from a learned potential's guess (PET-MAD or PET-OMat) where that lies near the starting structure, and from the starting structure too where the guess goes far. A few collinear magnetic orders are tried wherever a moment survives, and the relaxation keeps the starting symmetry unless such an order lowers it. All this is at 0 K, for perfectly ordered crystals, without zero-point energy, spin–orbit coupling, a Hubbard U or long-range dispersion forces."}, "structure": {"cell": {"a": 5.323, "c": 8.805}, "sites": [["Zr", "4f", "1/3", "2/3", 0.0647], ["Al", "2a", 0, 0, 0], ["Al", "6h", 0.8292, 0.6584, 0.25]], "relaxed_in": "revPBE", "starting_structure": "a calculated one from the Materials Project", "before_relaxation": {"space_group": "P6_3/mmc", "cell": {"a": 5.276, "c": 8.739}, "sites": [["Zr", "4f", "1/3", "2/3", 0.0651], ["Al", "2a", 0, 0, 0], ["Al", "6h", 0.8293, 0.6586, 0.25]]}}, "values": {"volume_Å3_per_atom": 18.0, "density_g_per_cm3": 4.46, "formation_energy_eV_per_atom": -0.534, "band_gap_eV": 0.0, "magnetic_order": "none"}, "notes_on_the_results": {"notes": ["Relaxed ZrAl₂: space group P6_3/mmc, 12 atoms in the primitive cell, 18.00 Å³ per atom, 4.46 g/cm³", "Neighbours: Zr has 12 Al (6 at 3.12, 3 at 3.13 and 3 at 3.15 Å) and 4 Zr (1 at 3.26 and 3 at 3.28 Å). Al1 has 6 Al at 2.71 Å and 6 Zr at 3.13 Å [icosahedron]. Al2 has 6 Al (2 at 2.59, 2 at 2.71 and 2 at 2.73 Å) and 6 Zr (4 at 3.12 and 2 at 3.15 Å) [icosahedron].", "Formation energy: −0.534 eV per atom, from hcp Zr (space group P6_3/mmc) and fcc Al (space group Fm-3m).", "Magnetism: no moments. No lower state came from starting with parallel spins.", "Band gap (revPBE): none, so it is a metal. The density of states at the Fermi level, averaged over about 0.1 eV, is 0.35 per eV per atom."]}, "run_times": {"this_calculation": ["revPBE single point, 5 runs (12 atoms): from 5 s (196 k-points, light settings) to 12 s (600 k-points) on 4 vCPUs, summing to 43 s.", "revPBE relaxation (12 atoms, 245 k-points, 5 steps): 11 s on 4 vCPUs (Intel Xeon).", "revPBE single point with band energies (12 atoms, 320 k-points, bands at 112 k-points): 15 s on 4 vCPUs (Intel Xeon).", "Together these used 4.6 vCPU-minutes."]}}